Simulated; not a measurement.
{"material": "Au(111) on TaB(111) (CrB structure)", "family": "metal films on borides", "design": {"metal": "Au(111)", "substrate": "TaB(111)"}, "interface": "Au(111) on TaB(111) (CrB structure)", "metal_structure": "fcc", "model": "A clean film on a clean face, at 0 K. It is strained to a common cell with at least six of its atoms to a layer, and never to a smaller one or a multiple of that, even where the two lattices match, so it usually meets the face at many different sites. The work of adhesion is the work to part them, or twice the metal's surface energy if that is less. The contact angle follows from it by the Young–Dupré equation.", "method": "r²SCAN+rVV10 with PAW at 450 eV, in the DFT code. The learned potential PET-MAD searched for the face's reconstruction and the film's placing, and DFT relaxed the lowest that it found, with the ceramic's lower half held and the film's outer layers rigid. There is no dipole correction. Each material's crystal and surface energy, and an insulator's band edges, were calculated once beforehand, and aren't among this design's timed runs.", "check_against_measurements": {"summary": "The work of adhesion was compared with published wetting, mostly read at second hand (Samsonov 1973, Passerone 2006 and 2007, and others). Nearly all is of liquid drops, whose works were divided by 0.78, the median ratio of the liquids' measured tensions to the calculated surface energies. On 18 pairs, changes were 1.21 J/m² off, against 1.36 for predicting none. All 18 were calculated to wet fully, though 13 were measured at over 90°, perhaps on oxidised faces. Each value is then twice the metal's surface energy, whatever the substrate. With one disputed pair, Cu on TiB₂, the method is no better than predicting no change. The height is unchecked. Those pairs are all on TiB₂, ZrB₂ and HfB₂, so the other borides are unchecked, as are films of Sb, Bi and compounds.", "properties": {"work of adhesion": {"bar": "missed, with an error in a change of 1.21 J/m² where at most 0.45 was allowed, and 55% of signs right where 80% were needed", "least_change_taken_as_resolved": "1.3 J/m²"}}}, "known_limit": "The work to part is the strained film's, while the metal's surface energy is the unstrained one. The contact angle, the cap on the work of adhesion and any interface energy therefore mix the two, and may be biased where the strain changes the film's area by over 5%, as it does in this cell. The size of that bias wasn't calculated.", "work_of_adhesion_J_per_m2": 2.45, "work_to_part_J_per_m2": 2.8, "work_to_part_before_sides_relax_J_per_m2": 3.16, "work_to_part_by_PET_MAD_J_per_m2": 2.22, "given_back_as_sides_relax_J_per_m2": {"film": 0.19, "ceramic": 0.17}, "contact_angle_degrees": 0, "metal_surface_energy_J_per_m2": 1.22, "ceramic_surface_energy_mean_of_both_faces_J_per_m2": 3.65, "first_layer_above_highest_ceramic_atom_angstrom": 2.19, "first_layer_to_nearest_ceramic_atom": {"Au–B": {"least_angstrom": 2.18, "mean_angstrom": 2.82, "film_atoms": 12, "film_atoms_near_the_least": 5, "near_means_within_angstrom": 0.35}, "Au–Ta": {"least_angstrom": 2.72, "mean_angstrom": 2.86, "film_atoms": 12, "film_atoms_near_the_least": 11, "near_means_within_angstrom": 0.35}}, "in_the_top_angstrom_of_a_cell_of_the_bare_face": "2 B and 2 Ta", "area_angstrom2": 81.4, "film_principal_strains": [-0.025, -0.0445], "angle_as_laid_between_film_shortest_in_plane_bond_and_face_shortest_repeat_degrees": 7.7, "k_mesh": [5, 2, 1], "crystals": ["TaB is indexed in Cmcm, with a = 3.272 Å, b = 8.666 Å, c = 3.150 Å, as DFT relaxed it. It started from the Crystallography Open Database's entry 2310099, which PET-MAD relaxed first."], "structure_relaxed_by_PET_MAD": {"cell_angstrom": [[-3.476, 4.393, 0.0], [-11.575, -8.785, 0.0], [0.0, 0.0, 28.05]], "elements": ["B", "B", "B", "B", "Ta", "Ta", "Ta", "Ta", "Ta", "Ta", "Ta", "Ta", "B", "B", "B", "B", "B", "B", "B", "B", "Ta", "Ta", "Ta", "Ta", "Ta", "Ta", "Ta", "Ta", "B", "B", "B", "B", "B", "B", "B", "B", "Ta", "Ta", "Ta", "Ta", "Ta", "Ta", "Ta", "Ta", "B", "B", "B", "B", "B", "B", "B", "B", "Ta", "Ta", "Ta", "Ta", "Ta", "Ta", "Ta", "Ta", "B", "B", "B", "B", "Au", "Au", "Au", "Au", "Au", "Au", "Au", "Au", "Au", "Au", "Au", "Au", "Au", "Au", "Au", "Au", "Au", "Au", "Au", "Au", "Au", "Au", "Au", "Au", "Au", "Au", "Au", "Au", "Au", "Au", "Au", "Au", "Au", "Au", "Au", "Au", "Au", "Au", "Au", "Au", "Au", "Au", "Au", "Au", "Au", "Au", "Au", "Au"], "positions_angstrom": [[-9.2, -0.462, 5.5], [-10.356, -4.854, 5.5], [-3.413, 3.931, 5.5], [-4.569, -0.462, 5.5], [-5.772, -2.515, 5.654], [-10.404, -2.515, 5.654], [-11.56, -6.908, 5.654], [-4.616, 1.878, 5.654], [-8.069, -4.24, 6.122], [-12.701, -4.24, 6.122], [-2.282, 0.153, 6.122], [-6.914, 0.153, 6.122], [-8.163, -1.862, 6.036], [-9.319, -6.254, 6.036], [-2.376, 2.531, 6.036], [-3.531, -1.862, 6.036], [-9.178, -2.756, 7.627], [-10.334, -7.149, 7.627], [-3.39, 1.636, 7.627], [-4.546, -2.756, 7.627], [-9.282, -0.377, 7.821], [-10.438, -4.769, 7.821], [-3.495, 4.016, 7.821], [-4.65, -0.377, 7.821], [-6.927, -2.131, 8.265], [-11.559, -2.131, 8.265], [-12.715, -6.524, 8.265], [-5.771, 2.262, 8.265], [-8.198, -4.145, 8.452], [-12.829, -4.145, 8.452], [-2.41, 0.248, 8.452], [-7.042, 0.248, 8.452], [-8.016, -0.64, 9.866], [-9.166, -5.032, 9.848], [-13.801, -5.026, 9.855], [-3.39, -0.639, 9.838], [-9.277, -2.656, 10.03], [-10.432, -7.048, 10.034], [-3.495, 1.742, 10.021], [-4.655, -2.663, 10.027], [-6.912, -4.412, 10.442], [-11.547, -4.412, 10.461], [-1.138, -0.006, 10.453], [-5.769, -0.02, 10.454], [-7.023, -2.026, 10.667], [-11.653, -2.037, 10.655], [-12.806, -6.412, 10.669], [-5.888, 2.363, 10.636], [-7.97, -2.9, 12.043], [-12.641, -2.918, 12.09], [-2.203, 1.485, 11.99], [-6.85, 1.477, 12.049], [-8.126, -0.559, 12.274], [-9.255, -4.949, 12.208], [-13.941, -4.951, 12.229], [-3.509, -0.534, 12.189], [-5.738, -2.292, 12.697], [-10.419, -2.29, 12.677], [-11.547, -6.668, 12.728], [-4.672, 2.117, 12.629], [-6.996, -4.279, 12.7], [-11.662, -4.296, 12.757], [-1.188, 0.071, 12.749], [-5.851, 0.117, 12.772], [-9.301, -1.895, 15.162], [-11.075, 0.276, 14.855], [-12.186, -2.215, 15.009], [-13.146, -4.866, 15.047], [-13.925, -0.044, 14.71], [-14.906, -2.694, 15.413], [-15.856, -5.286, 15.083], [-16.831, -7.934, 15.034], [-17.52, -3.031, 14.279], [-18.597, -5.711, 14.923], [-8.266, 0.66, 15.04], [-10.035, 2.861, 15.19], [-7.979, -0.997, 17.671], [-9.724, 1.187, 17.612], [-10.774, -1.377, 17.63], [-11.815, -3.942, 17.538], [-12.504, 0.805, 17.496], [-13.548, -1.73, 17.68], [-14.625, -4.329, 17.704], [-15.685, -6.884, 17.498], [-16.396, -2.114, 17.697], [-17.429, -4.677, 17.542], [-18.484, -7.23, 17.576], [-20.212, -5.036, 17.634], [-6.685, -0.063, 20.183], [-8.423, 2.134, 20.183], [-9.483, -0.429, 20.183], [-10.544, -2.991, 20.183], [-11.221, 1.768, 20.183], [-12.282, -0.795, 20.183], [-13.342, -3.357, 20.183], [-14.402, -5.92, 20.183], [-15.08, -1.161, 20.183], [-16.14, -3.723, 20.183], [-17.2, -6.286, 20.183], [-18.938, -4.089, 20.183], [-9.257, -2.015, 22.55], [-10.995, 0.181, 22.55], [-12.056, -2.381, 22.55], [-13.116, -4.943, 22.55], [-13.794, -0.185, 22.55], [-14.854, -2.747, 22.55], [-15.914, -5.309, 22.55], [-16.974, -7.872, 22.55], [-17.652, -3.113, 22.55], [-18.712, -5.675, 22.55], [-8.197, 0.548, 22.55], [-9.935, 2.744, 22.55]]}, "structure_relaxed_by_DFT": {"cell_angstrom": [[-3.476, 4.393, 0.0], [-11.575, -8.785, 0.0], [0.0, 0.0, 28.05]], "elements": ["B", "B", "B", "B", "Ta", "Ta", "Ta", "Ta", "Ta", "Ta", "Ta", "Ta", "B", "B", "B", "B", "B", "B", "B", "B", "Ta", "Ta", "Ta", "Ta", "Ta", "Ta", "Ta", "Ta", "B", "B", "B", "B", "B", "B", "B", "B", "Ta", "Ta", "Ta", "Ta", "Ta", "Ta", "Ta", "Ta", "B", "B", "B", "B", "B", "B", "B", "B", "Ta", "Ta", "Ta", "Ta", "Ta", "Ta", "Ta", "Ta", "B", "B", "B", "B", "Au", "Au", "Au", "Au", "Au", "Au", "Au", "Au", "Au", "Au", "Au", "Au", "Au", "Au", "Au", "Au", "Au", "Au", "Au", "Au", "Au", "Au", "Au", "Au", "Au", "Au", "Au", "Au", "Au", "Au", "Au", "Au", "Au", "Au", "Au", "Au", "Au", "Au", "Au", "Au", "Au", "Au", "Au", "Au", "Au", "Au", "Au", "Au"], "positions_angstrom": [[-9.2, -0.462, 5.5], [-10.356, -4.854, 5.5], [-3.413, 3.931, 5.5], [-4.569, -0.462, 5.5], [-5.772, -2.515, 5.654], [-10.404, -2.515, 5.654], [-11.56, -6.908, 5.654], [-4.616, 1.878, 5.654], [-8.069, -4.24, 6.122], [-12.701, -4.24, 6.122], [-2.282, 0.153, 6.122], [-6.914, 0.153, 6.122], [-8.163, -1.862, 6.036], [-9.319, -6.254, 6.036], [-2.376, 2.531, 6.036], [-3.531, -1.862, 6.036], [-9.178, -2.756, 7.627], [-10.334, -7.149, 7.627], [-3.39, 1.636, 7.627], [-4.546, -2.756, 7.627], [-9.282, -0.377, 7.821], [-10.438, -4.769, 7.821], [-3.495, 4.016, 7.821], [-4.65, -0.377, 7.821], [-6.927, -2.131, 8.265], [-11.559, -2.131, 8.265], [-12.715, -6.524, 8.265], [-5.771, 2.262, 8.265], [-8.198, -4.145, 8.452], [-12.829, -4.145, 8.452], [-2.41, 0.248, 8.452], [-7.042, 0.248, 8.452], [-8.02, -0.641, 9.84], [-9.171, -5.03, 9.836], [-13.807, -5.023, 9.845], [-3.392, -0.636, 9.827], [-9.295, -2.648, 10.026], [-10.45, -7.035, 10.03], [-3.514, 1.753, 10.023], [-4.669, -2.65, 10.023], [-6.92, -4.394, 10.441], [-11.559, -4.392, 10.464], [-1.152, 0.009, 10.459], [-5.783, -0.002, 10.448], [-7.04, -2.011, 10.658], [-11.666, -2.019, 10.651], [-12.829, -6.398, 10.668], [-5.905, 2.383, 10.631], [-7.997, -2.88, 12.039], [-12.672, -2.892, 12.09], [-2.214, 1.506, 12.003], [-6.878, 1.497, 12.035], [-8.137, -0.536, 12.202], [-9.266, -4.929, 12.174], [-13.949, -4.915, 12.2], [-3.536, -0.519, 12.174], [-5.78, -2.267, 12.728], [-10.441, -2.264, 12.708], [-11.564, -6.637, 12.717], [-4.708, 2.139, 12.641], [-7.031, -4.25, 12.699], [-11.712, -4.254, 12.771], [-1.206, 0.106, 12.772], [-5.916, 0.154, 12.774], [-9.209, -2.013, 15.15], [-10.976, 0.154, 14.832], [-12.153, -2.262, 15.109], [-13.136, -4.91, 14.992], [-13.887, -0.087, 14.656], [-14.866, -2.707, 15.392], [-15.85, -5.284, 15.011], [-16.805, -8.066, 14.963], [-17.538, -3.06, 14.299], [-18.561, -5.814, 14.865], [-8.179, 0.52, 14.965], [-9.941, 2.707, 15.303], [-7.962, -1.069, 17.654], [-9.701, 1.096, 17.614], [-10.762, -1.457, 17.578], [-11.816, -4.02, 17.473], [-12.488, 0.729, 17.452], [-13.549, -1.793, 17.678], [-14.649, -4.377, 17.649], [-15.695, -6.932, 17.382], [-16.42, -2.159, 17.636], [-17.432, -4.721, 17.427], [-18.477, -7.287, 17.487], [-20.189, -5.08, 17.631], [-6.692, -0.054, 20.065], [-8.43, 2.142, 20.065], [-9.49, -0.42, 20.065], [-10.55, -2.983, 20.065], [-11.228, 1.776, 20.065], [-12.288, -0.787, 20.065], [-13.349, -3.349, 20.065], [-14.409, -5.911, 20.065], [-15.086, -1.153, 20.065], [-16.147, -3.715, 20.065], [-17.207, -6.277, 20.065], [-18.945, -4.081, 20.065], [-9.264, -2.007, 22.432], [-11.002, 0.19, 22.432], [-12.062, -2.373, 22.432], [-13.123, -4.935, 22.432], [-13.8, -0.176, 22.432], [-14.861, -2.739, 22.432], [-15.921, -5.301, 22.432], [-16.981, -7.864, 22.432], [-17.659, -3.105, 22.432], [-18.719, -5.667, 22.432], [-8.204, 0.556, 22.432], [-9.942, 2.752, 22.432]]}, "work_of_adhesion_is_capped": "The calculated work to part is larger than the metal's own work of cohesion, so the work of adhesion is the latter. The work to part is the interface's, and a margin of under about 0.1 J/m² doesn't settle which would break first.", "run_times": ["search of a film's placings with PET-MAD (112 atoms): 124 s on 16 vCPUs (AMD EPYC).", "r²SCAN+rVV10 relaxation of a slab, 5 runs (48 to 112 atoms): 62 to 343 s each on 16 vCPUs (AMD EPYC, Intel Xeon)."]}